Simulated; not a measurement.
{"what": "The passage of one Nb atom through monolayer 1H-TaS₂ with one Ta vacancy.", "series": ["Metals through monolayer 1H-TaS₂ with one Ta vacancy (the metal changes)", "Nb through openings in monolayer 1H-TaS₂ (the opening changes)", "Nb through sheets with one metal vacancy (the sheet changes)"], "method": "Plane-wave PAW DFT in our DFT code, with a smooth cutoff about 330 eV, Gaussian smearing of 0.1 eV, a dipole correction and a search for lower electronic states at each minimum and top. Structures, and every value that names no other method, are from rev-vdW-DF2 on a shifted 2×2 k-mesh, at its own lattice constant. The values of r²SCAN+rVV10, RPBE are single points at those structures, and not their own minima or saddles. RPBE has no dispersion. In our tests r²SCAN+rVV10 made cells of this sheet magnetic with no guest, which is probably false and makes that method's values noisy. Each value under energies includes the change that rev-vdW-DF2 gave on a shifted 4×4 k-mesh. The periodic cell is neutral, with one guest, and the sheet free-standing, with no substrate, metal film or field. Energies are static, with no zero-point or thermal terms, and with collinear spin and no spin–orbit coupling.", "search": "The learned potential PET-MAD-S 1.6 proposed the structures: it dropped the atom on up to ten spots of each face (or of one, where they're alike) and put it at 16 random places in the sheet, all within 2.5 Å of the defect's middle. The minima and tops given here were then relaxed in rev-vdW-DF2, with every atom free and the cell fixed, the tops by a climbing elastic band. The atom was also dropped into the widest channel in rev-vdW-DF2 itself. The path is the lowest over all those hops, which may be joined through copies by symmetry. Hops that looked far lower than the highest weren't climbed. No path was tried on which the atom stays behind in place of one of the sheet's, so a lower route may exist.", "lab_check": "The barriers are unchecked, as we found no measured one for a metal's passage through a known opening. Against related measurements, mostly on supported sheets or bulk crystals, r²SCAN+rVV10 missed two of our marks. Taking a top under the free atom's energy plus 0.3 eV as passable, it gave 4 of 5 reported outcomes (3 of them inferred with DFT's help), but not the only one that was blocked, Au at bilayer silica. For K on graphene it gave a binding 46% (0.46 eV) stronger, and a height just over 7% lower, than those on graphite, against marks of 25% and 7%. It met our marks on 6 bond lengths in graphene's holes (1.2% off on average; 4 are EXAFS fits of N-doped carbon powders) and on adatoms' sites and magnetism (5 of 6 right, but not Co's site).", "known_errors": "The search can miss a lower path or minimum. A second one, with other random starts and twice the effort, moved 5 of 58 random cases' barriers by over 0.1 eV: one down by 0.4 eV (53%), and four up by 8 to 14%. Another learned potential led DFT to a barrier over 0.1 eV lower in 2 of 27 (by 4 to 5%), and to such a deeper minimum in 1 of 28 (by 7% of its binding). Cells about twice as large moved 10 barriers by 0.05 eV on average (1.5% of their mean, but 45% of the smallest), and their binding energies by up to 7%, though the cases that depend most on the k-mesh weren't among them. In 4 cases VASP, on the same structures, differed by up to 0.02 eV in the barrier (at most 8%) and up to 0.13 eV in the binding energy (29% of that one).", "definitions": "A minimum counts if the guest has pulled none of the sheet's atoms from its place and lies within 3.3 Å of the defect's axis, or else only where no other was found. A landing is the lowest such one that an atom dropped from that side relaxed into, which can lie within the sheet, or at which the proposed paths stopped at over 2.1 Å from the middle on that side, if the way from there has the same top. A barrier is the path's top over that landing, so it leaves out the energy to get away again afterwards. The binding energy is the free atom's and the empty sheet's, less that of the deepest minimum that counts, which needn't lie on the path. A height is over the sheet's middle plane, as that lies about the atom. The solid metal is bcc Nb.", "empty_sheet": {"cell": "S32Ta15", "unstrained_lattice_constant_A": 3.325, "faces_are_alike": true, "widest_straight_channel_radius_to_the_nuclei_A": 1.86, "cell_moment_muB": {"rev-vdW-DF2": 0.0, "r²SCAN+rVV10": 0.96, "RPBE": 0.0}, "work_function_of_the_upper_face_eV": 5.86, "about": "This is the lowest form that was found from starts near the plain cut. One whose atoms have hopped to other sites could be lower.", "largest_move_as_the_opening_relaxed_A": 0.86}, "free_atom_moment_muB": {"rev-vdW-DF2": 5.0, "r²SCAN+rVV10": 5.0, "RPBE": 5.0}, "outcome": "From above the atom relaxes as far as it does from below, so no barrier was found on the way in. What holds it back is the depth of its minimum. Another drop stopped further out, at a height of 2.3 Å and 5.1 eV higher in rev-vdW-DF2, and the hop in from there wasn't climbed. In rev-vdW-DF2 the opening holds the atom 5.9 eV more tightly than the perfect sheet does, so getting away costs more than passing.", "energies": {"barrier_from_above_eV": {"rev-vdW-DF2": 0.0}, "binding_energy_eV": {"rev-vdW-DF2": 12.8, "r²SCAN+rVV10": 12.75, "RPBE": 11.77}, "deepest_minimum_over_the_solid_metal_eV": {"rev-vdW-DF2": -5.46}, "deepest_minimum_over_an_adatom_on_the_perfect_sheet_eV": {"rev-vdW-DF2": -5.92, "r²SCAN+rVV10": -6.82, "RPBE": -5.96}}, "agreement": {"binding_energy": "The 3 functionals span 1.03 eV (8% of rev-vdW-DF2's value), and agree on the sign."}, "landing_from_above": {"height_A": -0.0, "nearest_neighbours_A": {"S": [2.49, 2.49, 2.49, 2.49, 2.49, 2.49], "Ta": [3.28, 3.28, 3.29, 3.29, 3.3, 3.3]}, "guest_hirshfeld_moment_muB": 0.0, "guest_bader_charge_e": 1.55, "sheet_bonds_opened": ["S–S from 2.12 to 3.18 Å", "S–S from 2.13 to 3.17 Å"], "largest_move_of_a_sheet_atom_A": 0.88, "cell_moment_muB": {"rev-vdW-DF2": 0.0, "r²SCAN+rVV10": 0.08, "RPBE": 0.19}, "work_function_of_the_upper_face_eV": 6.12}, "structures": {"about": "Cartesian positions in Å, from rev-vdW-DF2, of the guest and of 24 of the sheet's atoms about its way.", "cell": [[13.302, 0.0, 0.0], [-6.651, 11.52, 0.0], [0.0, 0.0, 17.0]], "empty": ["S 1.64 -0.95 1.35", "S 1.39 -0.86 -0.76", "Ta -1.85 3.03 -0.14", "S -0.05 1.65 0.78", "S 0.00 1.89 -1.33", "S -1.63 4.79 1.53", "Ta 1.71 -3.12 0.14", "S 3.33 -3.81 -1.53", "Ta 3.54 0.04 0.10", "S 4.96 -0.98 -1.55", "Ta 1.81 3.04 -0.10", "S 3.31 1.97 1.58", "S 3.36 1.88 -1.58", "S 1.63 4.79 1.55", "S -4.95 -0.94 1.52", "S -3.30 -3.82 -1.52", "Ta -3.27 -0.07 -0.10", "S -1.78 -1.04 1.64", "S -1.80 -1.02 -1.65", "S -3.28 1.90 1.48", "S -3.36 1.91 -1.67", "Ta -1.69 -2.81 0.10", "S -0.03 -3.86 1.66", "S 0.01 -3.79 -1.48"], "landing_from_above": ["Nb 0.01 0.00 0.00", "S 1.66 -0.96 1.59", "S 1.66 -0.96 -1.59", "Ta -1.61 2.86 0.00", "S 0.00 1.92 1.59", "S 0.00 1.92 -1.59", "S -1.67 4.80 1.56", "Ta 1.65 -2.84 0.00", "S 3.31 -3.84 -1.56", "Ta 3.28 -0.01 0.00", "S 4.98 -0.95 -1.56", "Ta 1.63 2.87 0.00", "S 3.33 1.92 1.56", "S 3.33 1.92 -1.56", "S 1.67 4.79 1.57", "S -4.99 -0.95 1.56", "S -3.31 -3.85 -1.57", "Ta -3.28 -0.03 0.00", "S -1.66 -0.96 1.59", "S -1.66 -0.96 -1.59", "S -3.33 1.92 1.55", "S -3.33 1.92 -1.55", "Ta -1.66 -2.85 0.00", "S 0.00 -3.84 1.56", "S 0.00 -3.84 -1.56"]}, "run_times": ["relaxation with rev-vdW-DF2 in our DFT code (3 atoms): 9 s on 8 vCPUs (AMD EPYC).", "starting structures, relaxed by the learned potential PET-MAD-S 1.6 (47 atoms): 48 s on 4 vCPUs (AMD EPYC).", "rev-vdW-DF2 relaxations in our DFT code, with searches for lower electronic states, 25 runs (47 to 48 atoms): 83 to 1,208 s each on 16 vCPUs (AMD EPYC, Intel Xeon).", "a search for resting places and paths, by the learned potential PET-MAD-S 1.6 (48 atoms): 112 s on 8 vCPUs (AMD EPYC).", "single points in our DFT code, with searches for lower electronic states, by rev-vdW-DF2, r²SCAN+rVV10, RPBE, 3 runs (1 to 48 atoms): 132 to 3,200 s each on 16 vCPUs (AMD EPYC, Intel Xeon).", "rev-vdW-DF2 relaxation of the solid metal in our DFT code (1 atoms): 31 s on 8 vCPUs (Intel Xeon)."]}